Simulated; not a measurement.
{"formula": "Mn4Co3Rh", "space_group": "I4/mmm", "property": "orbital make-up of the electronic states", "method": {"name": "r²SCAN, with Löwdin's projections of the states", "program": "our DFT code", "known_error": "In our tests on 61 crystals, our DFT code and VASP agreed within 0.05 eV on a centre and 1 point on a share nine times in ten, but another choice of orbitals often changes a share by 10 to 60% of itself, and typically moves a centre by 0.1 eV, or by 0.3 for an early metal's d and 0.7 for a metal's p."}, "notes": ["Our DFT code projects the states on free atoms' orbitals, made orthogonal by Löwdin's method, and our own script averages over energy, so counts and shares are approximate.", "A shell's centre is the mean energy of the middle 80% of its filled states, over all its element's atoms, and its marks are the means around their 10% and 90% points. Its count includes its share of the bonds, so a formally empty shell has one too.", "Energies are from the Fermi level, and states are counted down to −12 eV. A shell may have gaps between its marks, so its centre is a mean and needn't be a level. Weight in a distant band can pull a mark far out, and the centre too.", "Densities of states are of both spins, and are converged to about 5%, except beside narrow peaks and in dips. Those at the Fermi level are averaged over about 0.1 eV, so beside a steep edge they take in its tail.", "The rest of the states lies in shells that aren't named, such as most elements' outer s, or in no orbital, as between the atoms. Most metals' empty p shells aren't projected on, so their neighbours' counts and shares take in part of that weight.", "The remaining notes are on the crystal's structure and ground state.", "r²SCAN puts the magnetic metals Cr, Fe and Co too low in energy beside many of their compounds, so one that has been made can seem unstable, most of all where that element is among its competing phases.", "r²SCAN can give a metal moments that are too large, or that the real one lacks, and can choose the wrong order.", "r²SCAN's large moments on Mn made several metals' volumes over 5% too large in our tests."], "structure": {"cell": {"a": 4.085, "c": 11.617}, "sites": [["Mn", "8g", 0, 0.5, 0.1292], ["Co", "2a", 0, 0, 0], ["Co", "4e", 0, 0, 0.2497], ["Rh", "2b", 0, 0, 0.5]], "relaxed_in": "r²SCAN", "starting_structure": "a calculated one from the Alexandria database"}, "values": {"filled_shells": {"Mn 3d": {"electrons_per_atom": 5.7, "centre_eV": -2.18, "lower_mark_eV": -4.3, "upper_mark_eV": -0.7}, "Co 3d": {"electrons_per_atom": 7.9, "centre_eV": -1.73, "lower_mark_eV": -3.7, "upper_mark_eV": -0.6}, "Rh 4d": {"electrons_per_atom": 8.3, "centre_eV": -3.03, "lower_mark_eV": -4.8, "upper_mark_eV": -0.8}}, "states_at_the_fermi_level_per_eV_per_atom": 0.66, "mean_states_per_eV_per_atom_in_ranges_from_the_fermi_level": {"−1.5 to 0 eV": 2.04, "−0.3 to 0 eV": 0.8, "0 to 0.3 eV": 0.69, "0 to 1.5 eV": 0.32}, "shares_at_the_fermi_level_percent": {"Mn 3d": 39, "Co 3d": 33, "Rh 4d": 12, "the rest": 16}, "states_at_the_fermi_level_per_eV_per_atom_of_its_element": {"Mn 3d": 0.51, "Co 3d": 0.58, "Rh 4d": 0.63}}, "ground_state": {"method": "r²SCAN", "program": "our DFT code", "energy_above_hull_meV_per_atom": 78, "magnetic_order": "ferromagnetic"}, "notes_on_the_results": {"notes": ["Within 1.5 eV of the Fermi level the density of states, per eV and atom and averaged over about 0.1 eV, is highest (3.29) at −1.05 eV. It stays above half of that from −1.68 to −0.53 eV, which reaches beyond those 1.5 eV. Within 1.5 eV of the Fermi level it is lowest (0.16) at +0.85 eV."]}, "run_times": {"this_property": ["Our DFT code, r²SCAN single point with density of states (8 atoms, 9×9×9 k-mesh, 17×17×17 k-mesh for the density of states, spin-polarised): 79 s on 16 vCPUs (Intel Xeon)."]}}